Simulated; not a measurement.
{"formula": "Cd4Te3Se", "space_group": "R3m", "property": "dielectric response", "method": {"name": "r²SCAN perturbation theory for the field, and r²SCAN+rVV10 finite displacements for the vibrations, at 0 K", "program": "dft", "known_error": "In our tests against measurements, in r²SCAN, electronic permittivities of main-group and closed-shell compounds were typically 4% too high (65 crystals), and static ones under 20 were 4% off (85, mostly measured at room temperature)."}, "notes": ["In our tests on crystals that have gaps under 1.5 eV and no Pb or Bi, the electronic permittivity was up to 40% off.", "The indices and the reflectance, at normal incidence, hold well below the gap and above the vibrations, and the polarisability is by Clausius and Mossotti's relation. A single permittivity is a mean over directions, and the single index and the reflectance follow from the mean electronic permittivity. The principal indices are listed lowest first, and the birefringence is their spread.", "Tensors have x along a and y in the plane of a and b, and a Born tensor is that of the atom at its site's listed position, with a row for each direction of the field. An element's sites are numbered in the structure's order.", "The listed frequencies are harmonic, at Γ and transverse, with each degenerate set given once. Stability away from Γ wasn't calculated.", "The static permittivity is for a cell that keeps its shape, so it leaves out any part from a piezoelectric strain.", "The values leave out spin–orbit coupling.", "The remaining notes are on the crystal's structure and ground state.", "Without spin–orbit coupling, a narrow gap in r²SCAN+rVV10 of a compound of Sb, Te, Hg or Tl can be too wide as well as too narrow.", "With spin–orbit coupling a gap in r²SCAN+rVV10 is usually too narrow, so it needn't be nearer the real one than the gap without."], "caution": "Some of these results are doubtful; see the notes after them.", "structure": {"cell": {"a": 4.536, "c": 44.43}, "sites": [["Cd", "3a", 0, 0, 0], ["Cd", "3a", 0, 0, 0.2473], ["Cd", "3a", 0, 0, 0.4948], ["Cd", "3a", 0, 0, 0.7424], ["Te", "3a", 0, 0, 0.184], ["Te", "3a", 0, 0, 0.4315], ["Te", "3a", 0, 0, 0.9364], ["Se", "3a", 0, 0, 0.6829]], "relaxed_in": "r²SCAN+rVV10", "starting_structure": "a calculated one from the Alexandria database"}, "values": {"static_permittivity": 10.5, "electronic_permittivity": 7.38, "ionic_permittivity": 3.16, "refractive_index": 2.72, "principal_refractive_indices": [2.713, 2.713, 2.723], "birefringence": 0.01, "reflectance_below_the_gap": 0.213, "electronic_polarisability_Å3_per_formula_unit": 42.8, "static_permittivity_tensor": [[10.6, 0, 0], [0, 10.6, 0], [0, 0, 10.5]], "electronic_permittivity_tensor": [[7.36, 0, 0], [0, 7.36, 0], [0, 0, 7.41]], "born_charges_e": [{"site": "Cd1", "mean": 2.35, "tensor": [[2.38, 0, 0], [0, 2.38, 0], [0, 0, 2.29]]}, {"site": "Cd2", "mean": 2.15, "tensor": [[2.16, 0, 0], [0, 2.16, 0], [0, 0, 2.13]]}, {"site": "Cd3", "mean": 2.17, "tensor": [[2.16, 0, 0], [0, 2.16, 0], [0, 0, 2.18]]}, {"site": "Cd4", "mean": 2.25, "tensor": [[2.2, 0, 0], [0, 2.2, 0], [0, 0, 2.33]]}, {"site": "Te1", "mean": -2.15, "tensor": [[-2.16, 0, 0], [0, -2.16, 0], [0, 0, -2.15]]}, {"site": "Te2", "mean": -2.16, "tensor": [[-2.13, 0, 0], [0, -2.13, 0], [0, 0, -2.2]]}, {"site": "Te3", "mean": -2.14, "tensor": [[-2.14, 0, 0], [0, -2.14, 0], [0, 0, -2.16]]}, {"site": "Se", "mean": -2.46, "tensor": [[-2.48, 0, 0], [0, -2.48, 0], [0, 0, -2.43]]}], "infrared_active_frequencies_cm-1": [23, 24, 29, 72, 76, 112, 144, 145, 146, 147, 150, 153, 161, 186], "permittivity_that_each_adds": [0.0, 0.0, 0.0, 0.01, 0.0, 0.01, 0.74, 2.07, 0.0, 0.01, 0.06, 0.17, 0.0, 0.09], "other_optical_frequencies_cm-1": [], "highest_polar_longitudinal_frequency_cm-1": 192}, "ground_state": {"method": "r²SCAN+rVV10", "program": "dft", "energy_above_hull_meV_per_atom": 14, "magnetic_order": "none"}, "notes_on_the_results": {"notes": ["The least direct gap is only 0.78 eV in r²SCAN, whose gaps are usually too narrow, so the electronic permittivity and the figures that follow from it may be too large. In our tests r²SCAN's ε∞ was 7% above measurement in GaAs, but 29% in Cu₂O, whose band edge has d states.", "Of the 3.16 that the ions add to the mean permittivity, 2.07 comes from the vibration at 145 cm⁻¹ (kinetic energy 51% Cd, 37% Te and 12% Se) and 0.74 from that at 144 cm⁻¹ (54% Te and 45% Cd). The polar vibrations' mean frequency, weighted by what each adds and taken over inverse squares, is 146 cm⁻¹.", "The lowest optical vibration's kinetic energy is 52% Cd and 44% Te, and the highest one's 60% Se and 36% Cd.", "The remaining notes are on the crystal's structure and ground state.", "Another structure of this formula, one from the Materials Project in space group Pmm2, lies 6 meV per atom below the crystal."]}, "run_times": {"this_property": ["r²SCAN+rVV10 finite-difference Γ-point phonons with their ground state (8 atoms, 128 k-points): 89 s on 16 vCPUs (AMD EPYC).", "r²SCAN DFPT permittivity and Born charges with their ground state (8 atoms, 128 k-points, 432-point k-mesh for the density and further k-points of its own for the field's response): 1.9 min on 16 vCPUs (AMD EPYC).", "Together these used 54 vCPU-minutes."]}}